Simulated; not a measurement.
{"formula": "TiO2", "space_group": "P4_2/mnm", "property": "relaxed structure and ground state", "method": {"name": "optB86b-vdW", "program": "VASP 6.6.1", "in_general": "The crystal is relaxed with density functional theory in VASP, a plane-wave PAW code, using optB86b-vdW, a nonlocal van der Waals functional, with spin. DFT starts from a learned potential's guess (PET-MAD or PET-OMat) where that lies near the starting structure, and from the starting structure too where the guess goes far. A few collinear magnetic orders are tried wherever a moment survives, and the relaxation keeps the starting symmetry unless such an order lowers it. All this is at 0 K, for perfectly ordered crystals, without zero-point energy, spin–orbit coupling or a Hubbard U. VASP gives the energies, forces and stresses, and our own optimiser moves the atoms and the cell, with the stress corrected for the finite cutoff."}, "structure": {"cell": {"a": 4.611, "c": 2.955}, "sites": [["Ti", "2a", 0, 0, 0], ["O", "4f", 0.3043, 0.3043, 0]], "relaxed_in": "optB86b-vdW", "starting_structure": "a measured one from the Crystallography Open Database", "before_relaxation": {"space_group": "P4_2/mnm", "cell": {"a": 4.592, "c": 2.957}, "sites": [["Ti", "2a", 0, 0, 0], ["O", "4f", 0.305, 0.305, 0]]}}, "values": {"volume_Å3_per_atom": 10.47, "density_g_per_cm3": 4.22, "formation_energy_eV_per_atom": -3.228, "band_gap_eV": 1.84, "least_direct_gap_eV": 1.84, "magnetic_order": "none"}, "measured": ["Measured at 300 K: a = 4.592 Å and c = 2.957 Å (Swope et al., American Mineralogist 80, 448, 1995; COD 9001681). The relaxed volume is 0.8% larger. In the measured cell, the relaxed fractional coordinates put every atom within 0.01 Å of its measured place."], "notes_on_the_results": {"notes": ["Relaxed TiO₂: space group P4_2/mnm, 6 atoms in the primitive cell, 10.47 Å³ per atom, 4.22 g/cm³", "Neighbours: Ti has 6 O (4 at 1.95 and 2 at 1.98 Å) [TiO₆ octahedron, angles 82 to 98°]. O has 3 Ti (2 at 1.95 and 1 at 1.98 Å). The shortest Ti–Ti distance is 2.95 Å.", "Formation energy: −3.228 eV per atom, from ω-Ti (space group P6/mmm; optB86b-vdW puts this form 11 meV per atom lower than hcp Ti) and O₂ molecules.", "Magnetism: no moments survive from a start with parallel spins.", "Band gap (optB86b-vdW): 1.84 eV, direct, at Γ."]}, "run_times": {"this_calculation": ["VASP, optB86b-vdW single point, 2 runs (6 atoms): 28 s (72 k-points, spin-polarised, light settings) and 50 s (300 k-points) on 16 vCPUs.", "The learned potential PET-OMat, finite-difference Hessian to precondition DFT's relaxation (6 atoms): 9 s on 4 vCPUs (AMD EPYC).", "VASP, optB86b-vdW relaxation (6 atoms, 72 k-points, 3 steps): 85 s on 16 vCPUs (AMD EPYC).", "VASP, optB86b-vdW single point with band energies (6 atoms, 144 k-points, bands at 139 k-points): 38 s on 16 vCPUs (AMD EPYC).", "Together these used 54 vCPU-minutes."]}}